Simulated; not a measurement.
{"formula": "UNi4In", "space_group": "F-43m", "property": "altermagnetism and spin splitting", "method": {"name": "r²SCAN", "program": "dft", "known_error": "Its classing of a given order agreed with a second analysis for all 137 antiferromagnets in our tests, so it is as sure as the calculated order and structure."}, "notes": ["The values leave out spin–orbit coupling.", "The remaining notes are on the crystal's structure and ground state.", "A partly filled 5f shell has several states in r²SCAN, and a calculation can end in one that is up to 0.1 eV per atom above the lowest, with another gap and another ranking of the magnetic orders. In our tests, r²SCAN's volumes for metals with moments on uranium ran from 4% too small to 7% too large.", "The moments on uranium are the spins alone, without the orbital moment, which opposes the spin and is usually as large or larger. The real moments on uranium, and their order, may be quite different, and in many such metals they vanish.", "DFT can miss strong correlation in the 5f bands of uranium, so the real states at the Fermi level may be quite different.", "r²SCAN can give a metal moments that are too large, or that the real one lacks, and can choose the wrong order."], "caution": "The crystal's structure or ground state is in some doubt; see the notes after the results.", "values": {"is_altermagnet": false, "largest_spin_moment_within_a_sphere_μB": 1.76}, "structure": {"cell": {"a": 7.005}, "sites": [["U", "4a", 0, 0, 0], ["Ni", "16e", 0.6238, 0.6238, 0.6238], ["In", "4c", 0.25, 0.25, 0.25]], "relaxed_in": "r²SCAN", "starting_structure": "a calculated one from the Materials Project"}, "ground_state": {"method": "r²SCAN", "program": "dft", "energy_above_hull_meV_per_atom": 1, "magnetic_order": "antiferromagnetic", "kind_of_order_is_decided_in_this_method": false}, "notes_on_the_results": {"notes": ["In the calculated order, spins are opposed in 2/3 of the U–U pairs at 4.95 Å and in none at 7.00 Å. The real crystal's pattern can be another.", "It isn't an altermagnet, since a translation takes one spin's atoms to the other's, which makes the two spins' bands the same at every k-point. None of the orders that were searched is one.", "The remaining notes are on the crystal's structure and ground state.", "The magnetic order is undecided, since the lowest states are too close to rank with confidence.", "In its magnetic order, a distortion strains the crystal by up to 0.4%, which is averaged out in the structure that is given."]}}